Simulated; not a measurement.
{"material": "amorphous SiO₂/largely crystalline HfO₂ with an oxide layer of 75% Ba and 25% Sr", "family": "dipole layers between amorphous silica and largely crystalline hafnia", "design": {"dopant": "Sr", "codopant": "Ba", "share": 75}, "added_cations_1e14_per_cm2": {"Ba": 5.44, "Sr": 1.81}, "method": "Learned potentials made this structure. NEP89 quenched the two films, and PET-MAD relaxed them, and then, with every mass set to 25 u, melted the middle of the stack at 5000 K, held it at 3200 K for 4.5 ps, cooled it to 1400 K in 9 ps and then to 100 K, and relaxed it. r²SCAN at 500 eV (PAW, Γ point, dipole correction) then relaxed it for up to 12 steps, towards 0.12 eV/Å. Atoms tagged 0 stayed where the potentials put them, and those tagged 2 moved as one body. The undoped stacks' and crystalline oxides' values were calculated beforehand in the DFT code, with the same PAW files. A threshold shift is the vacuum step of a blank, which is the same stack with a layer of HfO₂, less this stack's.", "check_against_measurements": "This method missed its check: for six elements, differences between mean shifts were 0.32 V off, where 0.25 was allowed and predicting no change gives 0.44. That supports a large change's direction, and not its size. The other quantities are unchecked. No measured shift was compared for Ba. Measured with Sr alone, in other stacks: the most negative of five caps of unknown dose (Kirsch et al., Applied Physics Letters, 2008), whose shifts were 0.25 to 0.6 V in size (Sivasubramani et al., VLSI Symposium 2007).", "limits": "There is no silicon channel, gate metal or fixed charge, and the layer was put at the interface by hand. The potentials have no explicit long-range electrostatics. PET-MAD's energies favour large dipoles more than r²SCAN's do, so it probably exaggerates differences between layers. The slab's free faces can set its gap. The melt's height is fixed by an assumed volume for each oxide, which the added thickness mostly repeats.", "note": "This is one small glass. Its step scatters from glass to glass by 0.6 to 1.2 V, depending on the layer, so only the mean of many is a prediction. A state's shares are as the DFT code divides it among the atoms, and another division would give other shares.", "zero_of_the_shifts": "The blank only adds HfO₂ to HfO₂, which should shift nothing, yet its vacuum step lies 0.26 ± 0.05 V from that of the stack with no layer, for an unknown cause. So the zero of these shifts is unsure by about that much, and those from the blank were mostly more negative than the measured ones.", "threshold_shift_of_all_cells_V": {"mean": -1.369, "standard_error": 0.078, "cells": 128, "mean_from_the_stack_with_no_layer": -1.104}, "r2SCAN": {"vacuum_step_hafnia_less_silica_eV": -0.919, "slab_gap_eV": 4.181, "highest_filled_state_shares": {"O": 0.94, "Si": 0.01, "Hf": 0.03, "Ba": 0.01, "Sr": 0.01}, "lowest_empty_state_shares": {"O": 0.41, "Si": 0.0, "Hf": 0.59, "Ba": 0.0, "Sr": 0.0}, "threshold_shift_V": -0.757, "largest_force_left_eV_per_angstrom": 0.102, "dopants": {"Ba": {"effective_coordination_number": 5.17, "oxygen_bond_angstrom": 2.68, "share_of_its_oxygens_on_Si": 0.58, "share_of_its_oxygens_on_Hf": 0.54}, "Sr": {"effective_coordination_number": 5.39, "oxygen_bond_angstrom": 2.508, "share_of_its_oxygens_on_Si": 0.67, "share_of_its_oxygens_on_Hf": 0.42}}, "Si_O_Si_bridges": 42, "oxygens_on_one_Si": 12, "O_O_bonds": 0}, "structure_from_the_learned_potentials": {"cell_angstrom": [10.5, 10.5, 30.0], "elements": "O O O O Si O O Si Si Si O O Si O O O O Si Si O O O O O Si Si O Si O O O O O Si Si Si O Si Si Si Si O O O O O O Si O O O O O O O O O O Si Si Si O O Si O O Si O O O Si O O O Hf O O Hf O O O Hf O O Hf O Hf Hf O O O O Hf Hf Hf O O O Hf Hf O O O O O O O Hf Hf Hf Hf O O Hf Hf O O O O Hf O O Hf Hf O Hf O Hf O O O Hf O O O O O O Hf O O O O O O O O O O Ba Sr Ba Ba Sr Ba O O Ba O Ba", "tags": "0100101111100111011011101001101010000000011100100110101000010000011011102121121212222122211211122112222222111111122211111211211212121212222212111111111111111111", "positions_angstrom": [[6.782, 2.084, 7.632], [10.432, 7.746, 10.449], [2.41, 1.189, 8.43], [6.141, 0.869, 5.393], [0.911, 6.922, 11.483], [6.708, 7.78, 6.661], [4.947, 7.072, 12.643], [10.416, 1.91, 11.202], [10.229, 4.835, 9.886], [5.246, 6.954, 14.317], [4.621, 2.194, 12.141], [4.824, 8.987, 5.514], [7.979, 6.825, 7.079], [6.282, 4.191, 11.74], [4.509, 6.142, 10.158], [0.892, 5.403, 10.888], [10.348, 5.186, 8.314], [2.393, 0.46, 9.872], [8.84, 7.304, 10.004], [9.706, 1.882, 8.035], [1.394, 1.283, 10.854], [6.779, 6.359, 14.645], [8.878, 5.653, 10.319], [5.014, 4.557, 7.829], [5.138, 0.898, 11.291], [10.426, 5.354, 6.699], [1.465, 5.712, 6.247], [7.153, 5.284, 15.888], [2.05, 9.412, 9.51], [2.702, 5.34, 8.525], [10.119, 3.303, 10.38], [10.083, 3.88, 6.142], [10.027, 1.976, 12.73], [9.359, 0.531, 8.869], [7.016, 2.098, 6.019], [4.957, 0.007, 6.121], [5.346, 5.989, 5.571], [6.513, 0.741, 8.489], [1.21, 9.049, 8.153], [5.143, 7.518, 6.181], [9.977, 2.309, 6.488], [7.832, 8.022, 10.949], [1.737, 8.927, 14.345], [0.275, 7.09, 12.965], [9.336, 6.486, 6.204], [7.905, 10.429, 8.508], [3.748, 0.245, 10.713], [2.366, 6.455, 7.398], [0.948, 1.643, 6.153], [5.731, 10.381, 12.333], [6.094, 1.154, 9.998], [7.331, 5.355, 7.268], [9.608, 8.975, 14.515], [8.602, 1.874, 5.679], [4.19, 3.566, 10.039], [1.222, 7.476, 7.943], [6.362, 3.542, 5.619], [3.753, 7.246, 7.044], [2.174, 0.802, 6.833], [3.918, 6.267, 11.678], [5.979, 4.816, 6.549], [10.334, 9.829, 8.428], [5.356, 10.391, 7.718], [4.13, 4.898, 9.146], [1.809, 9.721, 6.805], [2.543, 7.219, 11.632], [4.798, 3.705, 11.578], [3.577, 0.885, 6.013], [9.398, 0.832, 10.453], [3.701, 4.762, 12.257], [0.401, 7.992, 14.399], [8.545, 7.534, 8.399], [7.597, 5.592, 22.781], [7.59, 4.087, 18.974], [2.345, 6.712, 23.078], [0.888, 7.137, 18.66], [0.651, 1.878, 18.832], [9.347, 1.46, 23.079], [9.353, 6.924, 20.98], [7.595, 8.119, 22.589], [4.095, 6.081, 14.968], [4.095, 4.128, 24.178], [4.087, 2.871, 22.595], [5.846, 8.084, 24.541], [2.345, 1.463, 23.079], [9.009, 9.16, 19.697], [5.848, 6.71, 23.073], [4.095, 9.377, 24.176], [2.348, 5.278, 24.607], [5.963, 9.979, 17.435], [4.151, 1.738, 18.82], [0.592, 8.118, 22.592], [7.602, 7.927, 20.437], [2.358, 0.633, 18.848], [4.098, 3.068, 20.444], [5.849, 5.276, 24.601], [0.594, 2.869, 22.596], [7.554, 1.281, 19.097], [5.639, 0.279, 19.089], [5.847, 1.46, 23.078], [9.346, 2.833, 24.549], [2.343, 8.085, 24.547], [5.846, 0.024, 24.604], [2.347, 0.026, 24.605], [4.095, 0.346, 22.785], [7.595, 2.868, 22.593], [5.813, 4.147, 20.73], [0.17, 5.41, 16.975], [7.395, 2.815, 20.469], [0.747, 3.121, 20.422], [4.274, 8.116, 20.481], [0.477, 6.928, 15.62], [3.711, 9.69, 19.4], [0.596, 9.374, 24.176], [7.596, 9.373, 24.174], [9.347, 0.023, 24.606], [0.446, 4.596, 19.09], [0.88, 9.943, 19.716], [5.844, 6.783, 20.963], [9.576, 0.506, 19.128], [7.213, 7.028, 18.77], [7.597, 0.344, 22.787], [2.396, 5.659, 19.172], [5.965, 5.445, 19.07], [9.345, 8.082, 24.544], [0.427, 8.066, 20.301], [8.582, 5.721, 16.528], [7.598, 4.126, 24.174], [5.747, 1.633, 20.945], [9.345, 5.276, 24.603], [4.112, 4.38, 18.842], [0.597, 4.125, 24.18], [2.352, 1.753, 20.865], [5.845, 2.836, 24.546], [6.049, 9.293, 20.416], [0.597, 0.342, 22.786], [0.598, 5.59, 22.787], [2.345, 2.835, 24.551], [9.348, 6.709, 23.074], [4.087, 8.12, 22.591], [9.39, 2.019, 20.826], [4.095, 5.594, 22.786], [2.42, 4.3, 20.738], [2.208, 5.413, 17.194], [4.15, 6.892, 18.93], [5.973, 5.312, 17.006], [7.217, 3.816, 15.226], [2.295, 0.245, 16.98], [2.328, 7.184, 20.868], [3.211, 8.168, 16.619], [3.69, 9.249, 12.967], [7.843, 8.557, 16.583], [3.902, 3.921, 16.154], [8.416, 2.793, 17.036], [8.362, 4.453, 12.886], [0.027, 3.674, 16.178], [9.354, 0.422, 17.214], [0.522, 0.846, 15.28], [5.192, 8.486, 14.786], [8.171, 9.81, 12.472]]}, "structure_after_r2SCAN": {"cell_angstrom": [10.5, 10.5, 30.0], "elements": "O O O O Si O O Si Si Si O O Si O O O O Si Si O O O O O Si Si O Si O O O O O Si Si Si O Si Si Si Si O O O O O O Si O O O O O O O O O O Si Si Si O O Si O O Si O O O Si O O O Hf O O Hf O O O Hf O O Hf O Hf Hf O O O O Hf Hf Hf O O O Hf Hf O O O O O O O Hf Hf Hf Hf O O Hf Hf O O O O Hf O O Hf Hf O Hf O Hf O O O Hf O O O O O O Hf O O O O O O O O O O Ba Sr Ba Ba Sr Ba O O Ba O Ba", "tags": "0100101111100111011011101001101010000000011100100110101000010000011011102121121212222122211211122112222222111111122211111211211212121212222212111111111111111111", "positions_angstrom": [[6.782, 2.084, 7.632], [10.416, 7.756, 10.415], [2.41, 1.189, 8.43], [6.141, 0.869, 5.393], [0.887, 6.937, 11.456], [6.708, 7.78, 6.661], [4.904, 7.149, 12.604], [10.405, 1.929, 11.188], [10.215, 4.845, 9.882], [5.136, 7.009, 14.279], [4.604, 2.225, 12.137], [4.824, 8.987, 5.514], [7.979, 6.825, 7.079], [6.296, 4.196, 11.734], [4.502, 6.158, 10.136], [0.882, 5.416, 10.874], [10.348, 5.186, 8.314], [2.383, 0.466, 9.871], [8.825, 7.31, 10.004], [9.706, 1.882, 8.035], [1.376, 1.282, 10.852], [6.656, 6.406, 14.598], [8.87, 5.662, 10.318], [5.014, 4.557, 7.829], [5.121, 0.928, 11.291], [10.426, 5.354, 6.699], [1.465, 5.712, 6.247], [7.015, 5.324, 15.822], [2.054, 9.416, 9.507], [2.702, 5.34, 8.525], [10.124, 3.309, 10.356], [10.083, 3.88, 6.142], [9.995, 2.01, 12.709], [9.359, 0.531, 8.869], [7.016, 2.098, 6.019], [4.957, 0.007, 6.121], [5.346, 5.989, 5.571], [6.513, 0.741, 8.489], [1.21, 9.049, 8.153], [5.143, 7.518, 6.181], [9.977, 2.309, 6.488], [7.797, 8.029, 10.923], [1.6, 9.012, 14.235], [0.214, 7.104, 12.919], [9.336, 6.486, 6.204], [7.905, 10.429, 8.508], [3.736, 0.274, 10.71], [2.366, 6.455, 7.398], [0.948, 1.643, 6.153], [5.702, 10.418, 12.345], [6.09, 1.16, 9.999], [7.331, 5.355, 7.268], [9.476, 9.021, 14.419], [8.602, 1.874, 5.679], [4.185, 3.574, 10.042], [1.222, 7.476, 7.943], [6.362, 3.542, 5.619], [3.753, 7.246, 7.044], [2.174, 0.802, 6.833], [3.901, 6.307, 11.65], [5.979, 4.816, 6.549], [10.334, 9.829, 8.428], [5.356, 10.391, 7.718], [4.13, 4.898, 9.146], [1.809, 9.721, 6.805], [2.514, 7.239, 11.603], [4.81, 3.733, 11.576], [3.577, 0.885, 6.013], [9.392, 0.845, 10.446], [3.719, 4.802, 12.238], [0.281, 8.06, 14.312], [8.545, 7.534, 8.399], [7.373, 5.71, 22.666], [7.411, 4.194, 18.903], [2.121, 6.829, 22.963], [0.674, 7.228, 18.563], [0.422, 1.965, 18.71], [9.123, 1.578, 22.964], [9.128, 7.019, 20.869], [7.371, 8.236, 22.474], [3.957, 6.139, 14.872], [3.871, 4.246, 24.063], [3.863, 2.989, 22.48], [5.622, 8.202, 24.426], [2.121, 1.581, 22.964], [8.796, 9.23, 19.55], [5.624, 6.828, 22.958], [3.871, 9.495, 24.061], [2.124, 5.395, 24.493], [5.763, 10.158, 17.299], [3.911, 1.844, 18.7], [0.368, 8.236, 22.477], [7.384, 8.016, 20.31], [2.133, 0.711, 18.75], [3.879, 3.164, 20.333], [5.625, 5.394, 24.487], [0.37, 2.987, 22.482], [7.34, 1.378, 19.002], [5.411, 0.389, 18.972], [5.623, 1.578, 22.963], [9.122, 2.951, 24.435], [2.119, 8.203, 24.432], [5.622, 0.142, 24.49], [2.123, 0.144, 24.491], [3.871, 0.464, 22.671], [7.371, 2.986, 22.479], [5.597, 4.242, 20.623], [0.013, 5.49, 16.876], [7.179, 2.907, 20.368], [0.53, 3.205, 20.308], [4.066, 8.218, 20.365], [0.347, 7.027, 15.549], [3.493, 9.793, 19.307], [0.372, 9.491, 24.062], [7.372, 9.491, 24.06], [9.123, 0.141, 24.491], [0.259, 4.67, 18.946], [0.654, 10.038, 19.634], [5.63, 6.88, 20.848], [9.352, 0.582, 19.023], [6.973, 7.132, 18.639], [7.373, 0.461, 22.673], [2.194, 5.761, 19.088], [5.758, 5.53, 18.971], [9.121, 8.2, 24.429], [0.201, 8.161, 20.193], [8.429, 5.785, 16.474], [7.374, 4.244, 24.06], [5.514, 1.733, 20.83], [9.121, 5.394, 24.489], [3.904, 4.484, 18.744], [0.373, 4.243, 24.066], [2.126, 1.851, 20.749], [5.621, 2.954, 24.431], [5.839, 9.383, 20.264], [0.373, 0.46, 22.672], [0.374, 5.708, 22.673], [2.121, 2.953, 24.436], [9.124, 6.827, 22.96], [3.863, 8.238, 22.477], [9.18, 2.104, 20.719], [3.871, 5.712, 22.672], [2.196, 4.391, 20.632], [2.044, 5.527, 17.101], [3.946, 6.997, 18.815], [5.811, 5.306, 16.912], [7.14, 3.866, 15.145], [2.084, 0.283, 16.894], [2.115, 7.279, 20.756], [2.991, 8.215, 16.535], [3.636, 9.309, 12.966], [7.606, 8.664, 16.469], [3.69, 3.991, 16.088], [8.309, 2.895, 16.99], [8.386, 4.517, 12.904], [-0.1, 3.771, 16.032], [9.139, 0.491, 17.112], [0.353, 0.892, 15.197], [5.09, 8.528, 14.784], [8.122, 9.859, 12.406]]}, "run_times": ["melt and quench of 2 cells with the learned potential PET-MAD, 64 runs (160 atoms): 3,698 to 8,943 s each on 4 vCPUs (AMD EPYC, Intel Xeon).", "r²SCAN relaxation, 128 runs (160 atoms): 133 to 767 s each on 16 vCPUs (AMD EPYC, Intel Xeon).", "HSE06 single point, 4 runs (160 atoms): 456 to 1,087 s each on 16 vCPUs (AMD EPYC, Intel Xeon)."]}